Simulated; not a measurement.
{"formula": "ScTi5", "space_group": "C2/c", "property": "altermagnetism and spin splitting", "method": {"name": "r²SCAN", "program": "dft", "known_error": "Its classing of a given order agreed with a second analysis for all 137 antiferromagnets in our tests, so it is as sure as the calculated order and structure."}, "caution": "The crystal's structure or ground state is in some doubt; see the notes after the results.", "structure": {"cell": {"a": 7.43, "b": 8.054, "c": 7.399, "beta": 102.04}, "sites": [["Sc", "4e", 0, 0.0836, 0.25], ["Ti", "4e", 0, 0.4229, 0.25], ["Ti", "8f", 0.1244, 0.2533, 0.6275], ["Ti", "8f", 0.24, 0.4141, 0.9978]], "relaxed_in": "r²SCAN", "starting_structure": "a calculated one from the Open Quantum Materials Database"}, "values": {"is_altermagnet": false, "largest_spin_moment_within_a_sphere_μB": 0.44}, "ground_state": {"method": "r²SCAN", "program": "dft", "energy_above_hull_meV_per_atom": 67, "magnetic_order": "antiferromagnetic", "kind_of_order_is_decided_in_this_method": false}, "notes_on_the_results": {"notes": ["In the calculated order, spins are opposed in all of the Ti1–Ti3 pairs at 2.63 Å and in all of the Ti3–Ti3 pairs at 2.65 Å. An element's sites are numbered as they come in the structure. The real crystal's pattern can be another.", "It isn't an altermagnet, since an inversion takes one spin's atoms to the other's, which makes the two spins' bands the same at every k-point. None of the orders that were searched is one.", "The remaining notes are on the crystal's structure and ground state.", "Another structure of this formula, one built by analogy with a form of ScHf₅, in space group P-62m, lies 19 meV per atom below the crystal.", "The magnetic order is undecided, since the lowest states are too close to rank with confidence. DFT often gives a metal weak moments that the real one lacks, so this one's may not be real."]}}